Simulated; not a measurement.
{"formula": "Sn(BF4)2", "space_group": "C2/m", "property": "dielectric response", "method": {"name": "r²SCAN perturbation theory for the field, and r²SCAN+rVV10 finite displacements for the vibrations, at 0 K", "program": "dft", "known_error": "In our tests against measurements, in r²SCAN, electronic permittivities of main-group and closed-shell compounds were typically 4% too high (65 crystals)."}, "notes": ["The indices and the reflectance, at normal incidence, hold well below the gap and above the vibrations, and the polarisability is by Clausius and Mossotti's relation. A single permittivity is a mean over directions, and the single index and the reflectance follow from the mean electronic permittivity. The principal indices are listed lowest first, and the birefringence is their spread.", "Tensors have x along a and y in the plane of a and b, and a Born tensor is that of the atom at its site's listed position, with a row for each direction of the field. An element's sites are numbered in the structure's order.", "The listed frequencies are harmonic, at Γ and transverse, with each degenerate set given once, and a negative one is imaginary. Stability away from Γ wasn't calculated.", "The values leave out spin–orbit coupling.", "The remaining notes are on the crystal's structure and ground state.", "The gap of a halide in r²SCAN+rVV10 is typically 25 to 35% too narrow, by our tests."], "caution": "Some of these results are doubtful; see the notes after them.", "values": {"static_permittivity": null, "electronic_permittivity": 2.41, "ionic_permittivity": null, "refractive_index": 1.55, "principal_refractive_indices": [1.531, 1.548, 1.581], "birefringence": 0.051, "reflectance_below_the_gap": 0.047, "electronic_polarisability_Å3_per_formula_unit": 9.76, "static_permittivity_tensor": null, "electronic_permittivity_tensor": [[2.46, 0, -0.05], [0, 2.34, 0], [-0.05, 0, 2.44]], "born_charges_e": [{"site": "Sn", "mean": 3.42, "tensor": [[3.3, 0, -0.48], [0, 3.21, 0], [-0.41, 0, 3.75]]}, {"site": "B", "mean": 2.52, "tensor": [[2.67, 0, -0.01], [0, 1.93, 0], [-0.16, 0, 2.95]]}, {"site": "F1", "mean": -1.12, "tensor": [[-0.59, 0, -0.02], [0, -0.49, 0], [0.07, 0, -2.3]]}, {"site": "F2", "mean": -1.1, "tensor": [[-1.26, 0, -0.48], [0, -1.17, 0], [-0.45, 0, -0.89]]}, {"site": "F3", "mean": -1.0, "tensor": [[-1.24, 0.09, 0.37], [0, -0.94, -0.05], [0.37, -0.16, -0.82]]}], "infrared_active_frequencies_cm-1": [-77, 54, 77, 77, 109, 123, 345, 365, 499, 502, 534, 773, 1011, 1025, 1041], "permittivity_that_each_adds": null, "other_optical_frequencies_cm-1": [87, 110, 111, 150, 152, 177, 350, 361, 513, 526, 548, 780, 1028, 1045, 1076], "highest_polar_longitudinal_frequency_cm-1": 1199}, "structure": {"cell": {"a": 9.381, "b": 4.92, "c": 6.024, "beta": 113.25}, "sites": [["Sn", "2a", 0, 0, 0], ["B", "4i", 0.2057, 0, 0.6922], ["F", "4i", 0.1634, 0, 0.4424], ["F", "4i", 0.3686, 0, 0.8103], ["F", "8j", 0.1459, 0.2293, 0.7634]], "relaxed_in": "r²SCAN+rVV10", "starting_structure": "a calculated one from the Alexandria database"}, "ground_state": {"method": "r²SCAN+rVV10", "program": "dft", "energy_above_hull_meV_per_atom": 0, "magnetic_order": "none"}, "notes_on_the_results": {"notes": ["The static permittivity is too unsure to count as a result. A vibration at Γ is imaginary, at 77i cm⁻¹, so in r²SCAN+rVV10 the crystal would distort, unless zero-point motion or heat holds it. The ions' response holds only at a minimum. Moving the atoms along the vibration at 77i cm⁻¹ would lower the space group to C2. From the electrons and the real vibrations alone, the static permittivity would be 3.04 along b, and from 15.6 to 48.8 in the plane of a and c, with a mean of 22.5. That leaves out a polar vibration that came out imaginary or at zero, so a real crystal's value may be far higher for a field along that vibration's dipole.", "The lowest optical vibration's kinetic energy is 53% Sn and 41% F, and the highest one's 82% B and 18% F.", "By site, the lowest vibration's kinetic energy is 53% Sn, 23% F2 and 16% F3.", "The structure's symmetry forbids piezoelectricity."]}, "run_times": {"this_property": ["r²SCAN+rVV10 finite-difference Γ-point phonons with their ground state (11 atoms, 72 k-points): 25 s on 16 vCPUs (AMD EPYC).", "r²SCAN DFPT permittivity and Born charges with their ground state (11 atoms, 72 k-points, further k-points of its own for the field's response): 7 s on 16 vCPUs (AMD EPYC).", "Together these used 8.5 vCPU-minutes."]}}